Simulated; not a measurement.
{"material": "amorphous Lu₀.₈Nb₀.₂O₁.₇ on Ge", "family": "amorphous insulators on silicon, germanium and other cubic channels", "design": {"channel": "Ge", "host": "Lu", "guest": "Nb", "share": 0.2, "nitrogen": 0}, "what": "one cell of amorphous Lu₀.₈Nb₀.₂O₁.₇", "formula": "Lu29Nb7O61", "method": "Quenched from the melt with the learned potential PET-MAD, which also gave the vibrations, and relaxed with its cell in r²SCAN (our DFT code). The gap with vibrations is from one snapshot, so its difference from the gap at rest is noisy. A gap is at Γ. It passes over one filled level for every 20 anions, and up to as many empty ones that are spread over fewer than ten atoms. The optical permittivity is from r²SCAN in VASP.", "check_against_measurements": {"summary": "This method failed its check, against internal photoemission from one group on 12 channels and photoemission from seven groups on silicon. Between channels, a change in the insulator's conduction edge over the channel's valence edge was 0.68 eV off (root mean square), where 0.5 was allowed and predicting no change gives 0.70. A change of insulator was 0.69 eV off for electrons, against 0.64, and 0.87 for holes, against 0.92. Without silica, both were about twice as far off as predicting no change. Against internal photoemission, the conduction edges of insulators other than silica lay 0.5 eV too low on silicon, on average, and 0.5 eV too high on germanium. Barriers for holes were 0.7 eV too high on average, and Al₂O₃'s and HfO₂'s on silicon 0.9 to 2.3 eV too high. Nine of the alloy channels weren't compared, SiGe among them. The channel's gap, which the barrier for electrons subtracts, is unchecked, as are the density, the permittivity and the bonds.", "properties": {}}, "caveats": ["By our own rule, a cell is partly crystallised if its cations' strongest Bragg peak is over half a perfect crystal's. Glassy ones have 0.15 to 0.4 of it, and some lie between.", "The hybrid's gaps of these glasses can miss those of real films by about 2 eV either way. Silica's is 9.9 eV against a measured 8.9 (Afanas'ev and Stesmans, 2000)."], "quench_ps": 13.8, "partly_crystallised": false, "density_g_cm3": 8.249, "optical_permittivity_zz": 3.845, "gap_ev": {"r2scan": 3.817, "hse06": 5.058, "dielectric_dependent_pbe0": 5.928, "dielectric_dependent_pbe0_with_vibrations": 5.539}, "cations": {"Lu": {"anions_around": 6.552, "median_bond_angstrom": 2.247}, "Nb": {"anions_around": 5.429, "median_bond_angstrom": 1.951}}, "largest_force_left_ev_angstrom": 0.052, "structure_from_learned_potential": {"lattice_angstrom": [[11.072, 0.0, 0.0], [0.0, 11.072, 0.0], [0.0, 0.0, 11.072]], "sites_fractional": [["Lu", 0.3503, 0.3126, 0.7941], ["O", 0.2728, 0.3286, 0.4714], ["O", 0.9074, 0.9327, 0.7065], ["Nb", 0.0085, 0.0569, 0.6141], ["Lu", 0.1135, 0.1085, 0.8963], ["Lu", 0.4241, 0.1417, 0.0166], ["Lu", 0.6306, 0.2762, 0.7226], ["Lu", 0.794, 0.8303, 0.5905], ["O", 0.9974, 0.157, 0.0638], ["O", 0.9852, 0.9496, 0.9363], ["O", 0.5144, 0.2577, 0.881], ["Lu", 0.8698, 0.2931, 0.9885], ["O", 0.6498, 0.9459, 0.7349], ["O", 0.9606, 0.7011, 0.9332], ["O", 0.5673, 0.8657, 0.1761], ["Lu", 0.0755, 0.349, 0.6824], ["Lu", 0.2627, 0.389, 0.0768], ["O", 0.3567, 0.6128, 0.5194], ["Lu", 0.0426, 0.8169, 0.7961], ["Nb", 0.4171, 0.9268, 0.2364], ["O", 0.9086, 0.9937, 0.4922], ["O", 0.5457, 0.9958, 0.9633], ["O", 0.4657, 0.1628, 0.6386], ["O", 0.1289, 0.9862, 0.7416], ["Nb", 0.0493, 0.1707, 0.2212], ["Lu", 0.1595, 0.6638, 0.2389], ["O", 0.9878, 0.7126, 0.6323], ["O", 0.4333, 0.9851, 0.3941], ["Lu", 0.4555, 0.7954, 0.4819], ["Lu", 0.5689, 0.4211, 0.9861], ["Lu", 0.1709, 0.6298, 0.6135], ["O", 0.7526, 0.4039, 0.6266], ["O", 0.5566, 0.1041, 0.1769], ["O", 0.4422, 0.6567, 0.0825], ["Lu", 0.6479, 0.5266, 0.512], ["Lu", 0.8049, 0.5075, 0.2013], ["O", 0.1847, 0.2686, 0.2166], ["Lu", 0.3345, 0.6471, 0.9208], ["O", 0.2719, 0.501, 0.2594], ["O", 0.3229, 0.0021, 0.1271], ["Lu", 0.0353, 0.8822, 0.3867], ["O", 0.176, 0.593, 0.0366], ["O", 0.477, 0.7739, 0.867], ["O", 0.9879, 0.4922, 0.7889], ["O", 0.9642, 0.2712, 0.3289], ["Nb", 0.0295, 0.5379, 0.9507], ["Lu", 0.8142, 0.026, 0.8387], ["O", 0.2012, 0.703, 0.79], ["O", 0.064, 0.4725, 0.5306], ["O", 0.6463, 0.5823, 0.9047], ["O", 0.3758, 0.4626, 0.9205], ["O", 0.7665, 0.6989, 0.1548], ["Lu", 0.9442, 0.6053, 0.4578], ["O", 0.7565, 0.3211, 0.146], ["Lu", 0.1282, 0.3977, 0.3571], ["Lu", 0.2954, 0.0557, 0.6439], ["O", 0.0942, 0.0275, 0.2782], ["O", 0.4977, 0.4324, 0.4032], ["O", 0.265, 0.2305, 0.9576], ["O", 0.7949, 0.9585, 0.2021], ["O", 0.255, 0.4526, 0.6793], ["O", 0.66, 0.2106, 0.4083], ["O", 0.8631, 0.7722, 0.4137], ["O", 0.4992, 0.4144, 0.6511], ["O", 0.3519, 0.7779, 0.2931], ["Lu", 0.5915, 0.2976, 0.2493], ["O", 0.0773, 0.377, 0.987], ["Lu", 0.5961, 0.0731, 0.5259], ["Lu", 0.912, 0.8321, 0.0729], ["O", 0.7403, 0.8842, 0.9774], ["Lu", 0.7101, 0.8065, 0.3087], ["O", 0.4453, 0.3171, 0.1186], ["Lu", 0.4562, 0.5797, 0.2582], ["O", 0.1989, 0.2088, 0.7237], ["O", 0.4167, 0.8951, 0.6427], ["O", 0.3583, 0.0317, 0.8335], ["Lu", 0.784, 0.5311, 0.7815], ["O", 0.1251, 0.709, 0.4292], ["O", 0.5775, 0.6732, 0.3854], ["Nb", 0.4937, 0.9272, 0.8045], ["O", 0.881, 0.496, 0.0195], ["O", 0.6388, 0.8867, 0.4802], ["O", 0.9921, 0.2213, 0.5663], ["O", 0.7419, 0.149, 0.6341], ["O", 0.7928, 0.479, 0.3987], ["O", 0.041, 0.8043, 0.207], ["Lu", 0.8215, 0.2783, 0.4861], ["O", 0.1413, 0.0057, 0.52], ["O", 0.7282, 0.6525, 0.6324], ["Lu", 0.6154, 0.7257, 0.0198], ["O", 0.7319, 0.3603, 0.8674], ["O", 0.0096, 0.5392, 0.2775], ["Nb", 0.3778, 0.4398, 0.5327], ["O", 0.9551, 0.1747, 0.8082], ["O", 0.6071, 0.4925, 0.1774], ["Nb", 0.679, 0.0154, 0.0897], ["O", 0.7536, 0.1299, 0.9938]]}, "structure_after_r2scan": {"lattice_angstrom": [[10.983, -0.32, 0.222], [-0.32, 11.13, 0.087], [0.222, 0.087, 11.048]], "sites_fractional": [["Lu", 0.3306, 0.3419, 0.8148], ["O", 0.2526, 0.3221, 0.4777], ["O", 0.8935, 0.9285, 0.7267], ["Nb", 0.0057, 0.0612, 0.6187], ["Lu", 0.1228, 0.0988, 0.8946], ["Lu", 0.4274, 0.1366, 0.0083], ["Lu", 0.6121, 0.2811, 0.7147], ["Lu", 0.7808, 0.8297, 0.5973], ["O", 0.0067, 0.1904, 0.0396], ["O", 0.0395, 0.9302, 0.9572], ["O", 0.4987, 0.2699, 0.8748], ["Lu", 0.8689, 0.3071, 0.9628], ["O", 0.6402, 0.9353, 0.7044], ["O", 0.9529, 0.6854, 0.9408], ["O", 0.5788, 0.8653, 0.1723], ["Lu", 0.0711, 0.3389, 0.6933], ["Lu", 0.2749, 0.3827, 0.0892], ["O", 0.3473, 0.6103, 0.5113], ["Lu", 0.0327, 0.8144, 0.8032], ["Nb", 0.4323, 0.9358, 0.2387], ["O", 0.9024, 0.9885, 0.5061], ["O", 0.5724, 0.0233, 0.9218], ["O", 0.4782, 0.1362, 0.6443], ["O", 0.1243, 0.9798, 0.7291], ["Nb", 0.0234, 0.1803, 0.2062], ["Lu", 0.1673, 0.6681, 0.2552], ["O", 0.9609, 0.6836, 0.6595], ["O", 0.4403, 0.9932, 0.3978], ["Lu", 0.4504, 0.7927, 0.4805], ["Lu", 0.5853, 0.4176, 0.9873], ["Lu", 0.16, 0.6238, 0.6204], ["O", 0.7466, 0.4104, 0.6176], ["O", 0.5624, 0.0939, 0.1669], ["O", 0.444, 0.6681, 0.0917], ["Lu", 0.6355, 0.5212, 0.506], ["Lu", 0.8153, 0.5083, 0.1966], ["O", 0.168, 0.2705, 0.2223], ["Lu", 0.338, 0.6503, 0.9376], ["O", 0.2683, 0.4968, 0.2683], ["O", 0.3309, 0.9951, 0.1334], ["Lu", 0.0362, 0.89, 0.3907], ["O", 0.1791, 0.6067, 0.0588], ["O", 0.4807, 0.7829, 0.8744], ["O", 0.9639, 0.4549, 0.814], ["O", 0.9393, 0.2789, 0.3164], ["Nb", 0.0578, 0.5473, 0.9446], ["Lu", 0.7731, 0.0453, 0.8091], ["O", 0.1739, 0.6737, 0.8123], ["O", 0.0491, 0.472, 0.5421], ["O", 0.6731, 0.5837, 0.9091], ["O", 0.4004, 0.4776, 0.9406], ["O", 0.7764, 0.696, 0.157], ["Lu", 0.9322, 0.6055, 0.4678], ["O", 0.7393, 0.3356, 0.1154], ["Lu", 0.111, 0.3931, 0.3657], ["Lu", 0.2935, 0.0578, 0.6374], ["O", 0.0517, 0.0336, 0.2587], ["O", 0.4889, 0.4249, 0.3984], ["O", 0.2635, 0.2216, 0.9741], ["O", 0.8069, 0.9632, 0.1958], ["O", 0.247, 0.458, 0.6764], ["O", 0.6635, 0.2121, 0.4062], ["O", 0.8635, 0.7741, 0.4195], ["O", 0.4829, 0.4077, 0.6432], ["O", 0.3594, 0.7826, 0.3015], ["Lu", 0.5884, 0.3011, 0.2507], ["O", 0.1667, 0.4201, 0.9109], ["Lu", 0.6035, 0.0638, 0.5223], ["Lu", 0.9283, 0.8305, 0.0824], ["O", 0.7463, 0.8839, 0.9748], ["Lu", 0.716, 0.8038, 0.3091], ["O", 0.4468, 0.3046, 0.1232], ["Lu", 0.456, 0.581, 0.2627], ["O", 0.2085, 0.2091, 0.7261], ["O", 0.3973, 0.8847, 0.6438], ["O", 0.3446, 0.0178, 0.8427], ["Lu", 0.7962, 0.5413, 0.7634], ["O", 0.1183, 0.7209, 0.4502], ["O", 0.5765, 0.6712, 0.3866], ["Nb", 0.4831, 0.9304, 0.7959], ["O", 0.9553, 0.4611, 0.0604], ["O", 0.638, 0.8823, 0.4713], ["O", 0.9945, 0.224, 0.5562], ["O", 0.7402, 0.1559, 0.6424], ["O", 0.7843, 0.4782, 0.39], ["O", 0.0482, 0.8, 0.2181], ["Lu", 0.8213, 0.2864, 0.4874], ["O", 0.14, 0.0236, 0.5105], ["O", 0.7107, 0.6498, 0.6237], ["Lu", 0.6268, 0.7202, 0.0235], ["O", 0.7266, 0.3607, 0.8542], ["O", 0.0123, 0.5436, 0.2979], ["Nb", 0.3611, 0.4372, 0.5284], ["O", 0.9635, 0.1612, 0.7876], ["O", 0.6061, 0.4991, 0.1773], ["Nb", 0.6941, 0.0108, 0.083], ["O", 0.7779, 0.1284, 0.9884]]}, "run_times": ["r²SCAN and HSE06 on the channel's crystal in our DFT code (8 atoms): 44 s on 16 vCPUs (Intel Xeon).", "melt, quench and vibrations of the glass with PET-MAD, 6 runs (97 atoms): 1,329 to 2,010 s each on 4 vCPUs (AMD EPYC).", "r²SCAN relaxation of the glass in our DFT code, 6 runs (97 atoms): 273 to 739 s each on 16 vCPUs (AMD EPYC, Intel Xeon).", "levels of the glass in our DFT code, once with HSE06 and twice with dielectric-dependent PBE0, 6 runs (97 atoms): 426 to 584 s each on 16 vCPUs (AMD EPYC).", "melt and quench of the insulator on the channel with PET-MAD, 10 runs (223 atoms): 805 to 1,343 s each on 16 vCPUs (AMD EPYC).", "r²SCAN relaxation of the stack in our DFT code, 10 runs (223 atoms): 290 to 1,393 s each on 16 vCPUs (AMD EPYC, Intel Xeon)."]}